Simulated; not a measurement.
{"formula": "Rb2Zn3(SeO3)4", "space_group": "P2_1/c", "property": "the gap, split-off energies, and Rashba and valley splittings of an insulator", "method": {"name": "a study of the band edges with spin–orbit coupling, starting from the crystal as relaxed in r²SCAN", "program": "dft", "settings": {"functional": "r2SCAN"}, "run_in": "r²SCAN with spin–orbit coupling", "as_run": ["The DFT code calculated the crystal again in r²SCAN with spin–orbit coupling, self-consistently and with no atom moved."], "in_general": "The DFT code finds the band edges self-consistently with spin–orbit coupling, on the ground state's structure. A Rashba or other linear coefficient is half the slope at which the spins' branches part, from where time reversal joins them. In r²SCAN, split-off energies lie typically 5% under the measurements in Carrier and Wei (arXiv:cond-mat/0403409). One giant Rashba splitting matches Sakano's photoemission (arXiv:1205.3005). The gaps are too narrow. The DFT code gives the levels and spins. Our own scripts take their differences and slopes, and take the crystal field out of a split-off energy by Hopfield's model."}, "notes": ["The DFT code calculated the crystal again in r²SCAN with spin–orbit coupling, self-consistently and with no atom moved.", "The crystal has an inversion, which with time reversal keeps every level twofold, so no band's spins are split."], "structure": {"cell": {"a": 14.11, "b": 7.082, "c": 14.855, "beta": 94.82}, "sites": [["Rb", "4e", 0.0032, 0.1271, 0.3352], ["Rb", "4e", 0.4953, 0.6605, 0.1717], ["Zn", "4e", 0.1043, 0.1572, 0.0776], ["Zn", "4e", 0.2591, 0.1081, 0.7727], ["Zn", "4e", 0.3864, 0.118, 0.0799], ["Se", "4e", 0.1193, 0.6083, 0.404], ["Se", "4e", 0.2457, 0.5569, 0.7257], ["Se", "4e", 0.255, 0.0119, 0.5581], ["Se", "4e", 0.3841, 0.6705, 0.4064], ["O", "4e", 0.016, 0.7222, 0.3705], ["O", "4e", 0.0781, 0.0909, 0.9501], ["O", "4e", 0.1432, 0.0788, 0.5779], ["O", "4e", 0.1464, 0.532, 0.3008], ["O", "4e", 0.1752, 0.5602, 0.6268], ["O", "4e", 0.2057, 0.1396, 0.2767], ["O", "4e", 0.3005, 0.2109, 0.5146], ["O", "4e", 0.3104, 0.4956, 0.1647], ["O", "4e", 0.3547, 0.0142, 0.1972], ["O", "4e", 0.3715, 0.0458, 0.8566], ["O", "4e", 0.4067, 0.6196, 0.5176], ["O", "4e", 0.4927, 0.7427, 0.3773]], "relaxed_in": "r²SCAN", "starting_structure": "a measured one from the Crystallography Open Database"}, "values": {"band_gap_with_spin–orbit_coupling_in_r²SCAN_in_eV": 4.59, "split-off_energy_of_the_valence_edge_in_r²SCAN_in_eV": null, "spin_splitting_at_the_valence_edge_in_r²SCAN_in_meV": 0, "linear_coefficient_of_the_valence_edge's_spin_splitting_in_r²SCAN_in_eV_Å": 0, "share_of_Rashba's_pattern_in_the_valence_edge's_spins_in_r²SCAN_in_%": 0, "share_of_the_valence_edge's_spins_on_one_axis_in_r²SCAN_in_%": null, "overall_share_of_the_valence_edge's_spins_on_one_axis_in_r²SCAN_in_%": null, "split-off_energy_of_the_conduction_edge_in_r²SCAN_in_eV": null, "spin_splitting_at_the_conduction_edge_in_r²SCAN_in_meV": 0, "linear_coefficient_of_the_conduction_edge's_spin_splitting_in_r²SCAN_in_eV_Å": 0, "share_of_Rashba's_pattern_in_the_conduction_edge's_spins_in_r²SCAN_in_%": 0, "share_of_the_conduction_edge's_spins_on_one_axis_in_r²SCAN_in_%": null, "overall_share_of_the_conduction_edge's_spins_on_one_axis_in_r²SCAN_in_%": null, "valley_splitting_of_the_valence_edge_in_r²SCAN_in_meV": 0}, "notes_on_the_results": {"notes": ["Band gap with the coupling: 4.59 eV, indirect, from Γ to a point near k = (0.5, 0.33, 0), against 4.60 eV without it. At the valence edge's k-point the direct gap is only 25 meV wider. Here k is in the reciprocal axes of the conventional cell.", "Without the coupling, neither edge is a threefold level that lies clear of the other bands, so no split-off energy is given."]}, "run_times": {"this_calculation": ["r²SCAN+SOC single point with band energies (84 atoms, 8 k-points, with a search for the band edges over many further k-points): 2.8 min on 16 vCPUs (AMD EPYC)."]}}